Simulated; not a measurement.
{"molecule": "Si(tBu)Cl2", "what": "The cross section and rate for the ionisation of (tert-butyl)dichlorosilicon by electrons, with its polarisability, in the gas", "formula": "C4H9Cl2Si", "ligands": {"tBu": "tert-butyl"}, "about": "Each species is calculated as one molecule in vacuum, in its lowest form found. Molecules are chosen to fill series, and some have never been made.", "series": ["The ions of M(tBu)Cl2, in the gas", "The ions of SiCl2X, in the gas", "The ions of Si(tBu)X2, in the gas"], "method": {"structure": "The lowest form found of the neutral, a doublet, from starts that the learned potential OrbMol-v2 proposed. It was relaxed in ωB97X-D3(BJ), in PySCF.", "cross_section": "The binary-encounter-Bethe (BEB) model of Kim and Rudd (Phys. Rev. A 50, 3954), a formula with no fitted constant, on the binding and kinetic energies of Hartree–Fock orbitals from PySCF 2.15.1. Those are in def2-TZVP. The level with the largest share (94%) of the orbital that ωB97X-D3(BJ)'s ion lacks is moved to ωB97M-V's vertical ionisation energy, as is any that lies above that, and the others keep Hartree–Fock's energies, which are often too deep. The rates depend strongly on those levels, so they're rougher than the peak. It's the total over all the ions that a collision gives, but leaves out excitation followed by autoionisation. Orbitals of like energies are listed together. Atoms beyond Ne have that basis uncontracted, and SBKJC core potentials, after Huo and Kim (Chem. Phys. Lett. 319, 576). Ionisation from those cores is left out.", "on_G₀W₀'s_levels": "The same sum, on ωB97X-D3(BJ)'s orbitals in that basis, with their binding energies from PySCF's G₀W₀ (density-fitted, by analytic continuation), and with no level moved. Each estimates a band of the photoelectron spectrum, without spin–orbit coupling, though beyond about 20 eV a real band often breaks up into satellites. Levels that DFT puts deeper than 40 eV only keep DFT's energies, and are marked so. A level's make-up is Löwdin's, in the free atoms' orbitals. Each spin has levels of its own, which only roughly stand for the ion's multiplets.", "dipole_and_polarisability": "ωB97M-V without its VV10 term, in PySCF, with all electrons in x2c-TZVPPall and diffuse functions. The polarisability is the electronic part alone, from the dipole in small static fields."}, "checks_against_measurements": ["On 13 measured peak cross sections of main-group molecules (etchants, CO2 and halides of Si, Ga, Ge and Sn), BEB on Hartree–Fock's levels is off by a mean of 1.54 Å² (20.6%), and it misses the limits that were set beforehand (20% in values, 50% in their differences, and 85% of those with the right sign). Its mean signed error is -9.8%, and its largest is 3.71 Å². Its differences between related molecules are 38% off, and 10 of the 11 that are clearly not zero have the right sign. On those 13, BEB on G₀W₀'s levels is off by 22.7%, and misses the limits too. On 7 more (alcohols, oxides of nitrogen and C2H2), which are too few to judge, the two are off by 12.5% and 20.6%, or 16.1% and 19.5% with a rough value for SiMe4.", "The rates, and the cross sections away from the peak, aren't checked.", "On 240 measured photoelectron bands up to 20 eV, of 50 small closed-shell molecules with no metal (matched in order), G₀W₀ is off by a mean of 0.24 eV (1.6%) and at most 1.0 eV, which passes the limit of 3% that was set beforehand. On 58 measured first bands of closed shells, many with heavy atoms, G₀W₀ is off by a mean of 0.15 eV (1.3%) and at most 0.5 eV, which passes the limit of 3% that was set beforehand. Radicals' aren't checked.", "On 16 measured polarisabilities (of hydrides, halides, three metallocenes and OsO4), ωB97M-V is off by a mean of 0.31 Å³ (3.6%), which passes the limit of 6% that was set beforehand, as do its trends. It had no case like this one, so this counts as unchecked."], "vertical_ionisation_energy_eV": {"ωB97M-V": 7.96, "PBE0-D3(BJ)": 8.09, "r²SCAN-D4": 8.05, "B2GP-PLYP-D3(BJ)": 8.04, "CCSD(T)": 8.09}, "Hartree–Fock_orbitals_[binding_eV,kinetic_eV,electrons]": [[9.3, 21.8, 1, "moved to the ionisation energy"], [11.3, 28.8, 1], [11.9, 27.7, 1], [12.4, 24.8, 2], [12.7, 24.5, 2], [13.1, 33.2, 4], [13.2, 22.6, 1], [13.5, 22.9, 2], [13.9, 22.0, 1], [14.3, 28.2, 2], [14.6, 25.0, 2], [15.1, 25.0, 4], [16.5, 23.6, 2], [16.6, 25.5, 3], [16.9, 21.6, 1], [18.2, 22.6, 1], [18.7, 22.9, 1], [21.2, 30.0, 2], [25.7, 34.6, 4], [29.6, 14.8, 2], [29.7, 29.8, 2], [30.5, 17.3, 2], [305.7, 435.9, 8]], "BEB_cross_section_Å²": {"8 eV": 0.00529, "10 eV": 0.297, "12 eV": 0.606, "15 eV": 2.18, "20 eV": 6.63, "30 eV": 13.1, "50 eV": 18.3, "70 eV": 19.3, "100 eV": 18.7, "200 eV": 14.5, "500 eV": 8.39, "1000 eV": 5.05}, "its_peak": {"eV": 72, "Å²": 19.3}, "BEB_rate_coefficient_for_Maxwellian_electrons_m³_per_s": {"kT = 2 eV": {"value": 4.7e-16, "with_the_methods'_highest_and_lowest_ionisation_energies": [4.4e-16, 4.7e-16]}, "kT = 3 eV": {"value": 3.6e-15, "with_the_methods'_highest_and_lowest_ionisation_energies": [3.5e-15, 3.6e-15]}, "kT = 5 eV": {"value": 2.4e-14, "with_the_methods'_highest_and_lowest_ionisation_energies": [2.3e-14, 2.4e-14]}, "kT = 10 eV": {"value": 1.3e-13, "with_the_methods'_highest_and_lowest_ionisation_energies": [1.3e-13, 1.3e-13]}}, "on_G₀W₀'s_levels": {"G₀W₀_levels_[binding_eV,kinetic_eV,electrons,make-up]": [[8.5, 21.7, 1, "44% Si 3p, 23% Cl 3p"], [10.7, 29.2, 1, "43% C 2p, 27% Cl 3p"], [11.1, 28.5, 1, "37% C 2p, 33% Cl 3p"], [11.7, 24.9, 3, "94% Cl 3p"], [12.1, 25.2, 1, "86% Cl 3p"], [12.3, 33.8, 4, "69% C 2p, 21% H 1s"], [12.6, 23.2, 2, "76% Cl 3p"], [12.8, 22.6, 2, "72% Cl 3p"], [13.5, 28.9, 2, "56% C 2p, 41% H 1s"], [13.7, 26.0, 2, "45% Cl 3p, 30% C 2p"], [14.2, 25.2, 3, "49% C 2p, 28% H 1s"], [14.3, 24.0, 1, "41% Cl 3p, 30% C 2p"], [15.5, 26.0, 4, "65% C 2p, 25% H 1s"], [15.6, 22.1, 2, "36% C 2p, 30% Cl 3p"], [16.9, 24.5, 2, "38% C 2p, 22% Cl 3p"], [19.0, 29.1, 2, "34% C 2p, 24% C 2s"], [22.6, 35.5, 4, "48% C 2s, 33% H 1s"], [25.0, 15.0, 2, "86% Cl 3s"], [25.5, 31.6, 2, "52% C 2s"], [25.9, 16.2, 2, "62% Cl 3s"], [279.8, 435.5, 8, "99% C 1s", "DFT's"]], "BEB_cross_section_Å²": {"10 eV": 0.195, "12 eV": 0.603, "15 eV": 2.96, "20 eV": 8.15, "30 eV": 15.3, "50 eV": 20.8, "70 eV": 21.7, "100 eV": 20.8, "200 eV": 16.0, "500 eV": 9.16, "1000 eV": 5.49}, "its_peak": {"eV": 69, "Å²": 21.7}, "BEB_rate_coefficient_for_Maxwellian_electrons_m³_per_s": {"kT = 2 eV": 5e-16, "kT = 3 eV": 4.2e-15, "kT = 5 eV": 2.9e-14, "kT = 10 eV": 1.5e-13}, "agreement": "Its first level, at 8.46 eV, is 6% above ωB97M-V's vertical ionisation energy. Its peak is 12% above that on Hartree–Fock's levels, and its rate at kT = 3 eV is 19% above theirs."}, "in_ωB97M-V": {"dipole_moment_D": 2.27, "mean_polarisability_Å³": 15.9}, "atoms_in_ωB97X-D3(BJ)_Å": "Si 0.000 0.000 0.000; C 0.941 0.748 -2.524; C 1.473 0.232 -1.178; C 2.450 1.249 -0.566; C 2.166 -1.128 -1.362; H 0.429 1.716 -2.415; H 1.780 0.887 -3.228; H 0.234 0.037 -2.982; H 1.975 2.231 -0.418; H 2.839 0.906 0.406; H 3.310 1.388 -1.245; H 1.483 -1.877 -1.795; H 2.546 -1.523 -0.408; H 3.023 -1.019 -2.049; Cl -0.939 1.809 0.298; Cl 0.676 -0.659 1.831", "run_times": ["ωB97X-D3(BJ) relaxations of a neutral species, with its vibrations, and its single points in four functionals and with spin–orbit coupling, and its ions at that structure, its Hartree–Fock orbitals and its dipole in small fields, in PySCF (16 atoms): 701 s on 8 vCPUs (AMD EPYC).", "ωB97X-D3(BJ) single points of a neutral and its cation, with the neutral's Hartree–Fock orbitals and G0W0 levels, in PySCF (16 atoms): 195 s on 8 vCPUs (AMD EPYC)."]}